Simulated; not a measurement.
{"formula": "KGeO(PO4)", "space_group": "Pna2_1", "property": "band gap", "method": {"name": "HSE06, without phonons or spin–orbit coupling, but for the values that name the coupling", "program": "dft", "known_error": "In our tests on crystals other than halides to which it gave 4 to 6 eV, HSE06 missed 14 measured band gaps by 0.4 eV on average, nearly always too narrow, and 28 edges of absorption by as much, either way."}, "values": {"band_gap_eV": 5.64, "gap_type": "direct", "valence_top_at": "Γ", "conduction_bottom_at": "Γ", "least_direct_gap_eV": 5.64, "band_gap_with_spin_orbit_eV": 5.64}, "structure": {"cell": {"a": 12.619, "b": 6.305, "c": 10.069}, "sites": [["K", "4a", 0.1087, 0.1889, 0], ["K", "4a", 0.1192, 0.779, 0.253], ["Ge", "4a", 0.1294, 0.498, 0.5641], ["Ge", "4a", 0.2489, 0.754, 0.8131], ["P", "4a", 0.0024, 0.6668, 0.8144], ["P", "4a", 0.1799, 0.0037, 0.5623], ["O", "4a", 0.0141, 0.4831, 0.4336], ["O", "4a", 0.0172, 0.5262, 0.6899], ["O", "4a", 0.0986, 0.812, 0.837], ["O", "4a", 0.0957, 0.1933, 0.2912], ["O", "4a", 0.1098, 0.1961, 0.5934], ["O", "4a", 0.109, 0.8115, 0.5323], ["O", "4a", 0.2235, 0.4668, 0.4302], ["O", "4a", 0.2298, 0.5465, 0.6881], ["O", "4a", 0.243, 0.46, 0.1773], ["O", "4a", 0.2456, 0.5413, 0.9432]], "relaxed_in": "r²SCAN", "starting_structure": "a measured one from the Crystallography Open Database"}, "ground_state": {"method": "r²SCAN", "program": "dft", "energy_above_hull_meV_per_atom": 0, "band_gap_eV": 4.42, "magnetic_order": "none"}, "notes_on_the_results": {"notes": ["Spin–orbit coupling doesn't change the gap in r²SCAN on this structure, and so is taken not to change HSE06's."]}, "run_times": {"this_property": ["HSE06 single point with band energies (64 atoms, 12 k-points, bands at 6 k-points): 67 s on 32 vCPUs (AMD EPYC).", "r²SCAN+SOC single point with band energies (64 atoms, 12 k-points, with a search for the band edges over many further k-points): 9.8 min on 16 vCPUs (AMD EPYC).", "Together these used 3.2 vCPU-hours.", "Of these, the runs added for a study of the band edges with spin–orbit coupling (methods run: r²SCAN+SOC) used 2.6 vCPU-hours.", "A calculation may also rest on runs that weren't added for it."]}}